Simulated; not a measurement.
{"formula": "Rb3VO3Se", "space_group": "P2_1/m", "property": "electric field gradients and quadrupole couplings", "method": {"name": "r²SCAN", "program": "dft", "known_error": "In our tests on 74 crystals, 83 quadrupole couplings of various elements lay typically 10% from the measured ones, and within 25% four times in five, though small ones can be far off."}, "notes": ["The gradients are for atoms at rest. Vzz is the tensor's principal value of largest size. A coupling is the size of eQVzz/h, for the isotope's tabulated quadrupole moment Q (Stone, IAEA, INDC(NDS)-0833, 2021). A site's number counts its element's sites in the structure's order.", "The remaining notes are on the crystal's structure and ground state.", "In a chromate or an alkali metal's vanadate, the gap in r²SCAN can be too wide, as four were by 15 to 23% in our tests."], "caution": "Some of these results are doubtful; see the notes after them.", "structure": {"cell": {"a": 6.908, "b": 6.125, "c": 9.35, "beta": 102.79}, "sites": [["Rb", "2e", 0.175, 0.25, 0.0332], ["Rb", "2e", 0.2557, 0.25, 0.4997], ["Rb", "2e", 0.7182, 0.25, 0.2326], ["V", "2e", 0.8118, 0.25, 0.7054], ["O", "2e", 0.6971, 0.25, 0.5262], ["O", "4f", 0.0473, 0.5243, 0.2515], ["Se", "2e", 0.5693, 0.25, 0.8509]], "relaxed_in": "r²SCAN", "starting_structure": "a guess, made by putting other elements into another crystal's structure, and relaxing or resizing it with learned potentials"}, "values": {"sites": {"Rb1": {"Vzz_1e21_V_per_m2": 4.19, "asymmetry": 0.76, "isotope": "87Rb", "quadrupole_coupling_size_MHz": 13.5, "highest_NQR_line_MHz": 7.39}, "Rb2": {"Vzz_1e21_V_per_m2": 4.93, "asymmetry": 0.63, "isotope": "87Rb", "quadrupole_coupling_size_MHz": 15.9, "highest_NQR_line_MHz": 8.45}, "Rb3": {"Vzz_1e21_V_per_m2": -1.31, "asymmetry": 0.29, "isotope": "87Rb", "quadrupole_coupling_size_MHz": 4.24, "highest_NQR_line_MHz": 2.15}, "V": {"Vzz_1e21_V_per_m2": 6.27, "asymmetry": 0.07, "Vzz_axis": "at 72° to its shortest bond (to O)", "isotope": "51V", "quadrupole_coupling_size_MHz": 7.88, "highest_NQR_line_MHz": 1.69}, "O1": {"Vzz_1e21_V_per_m2": 2.45, "asymmetry": 0.71, "isotope": "17O", "quadrupole_coupling_size_MHz": 1.51, "highest_NQR_line_MHz": 0.42}, "O2": {"Vzz_1e21_V_per_m2": 2.45, "asymmetry": 0.84, "isotope": "17O", "quadrupole_coupling_size_MHz": 1.51, "highest_NQR_line_MHz": 0.411}, "Se": {"Vzz_1e21_V_per_m2": 11.3, "asymmetry": 0.02}}}, "ground_state": {"method": "r²SCAN", "program": "dft", "energy_above_hull_meV_per_atom": 0, "magnetic_order": "none"}, "notes_on_the_results": {"notes": ["By Löwdin's projections, V's d orbitals hold 3.42 electrons, and dxy + dx²−y² − (dxz + dyz)/2 − dz² is +0.01, with z along the axis of Vzz. These counts move charge from anions to cations, so they compare only between sites with like neighbours, and to about 0.03 electron. A positive imbalance makes Vzz more positive, but uneven p orbitals, which aren't counted, often outweigh it.", "Where the asymmetry is near 1, Vzz's sign and axis say little."]}, "run_times": {"this_property": ["r²SCAN single point with electric field gradients (16 atoms, 96 k-points): 10 s on 16 vCPUs (Intel Xeon).", "r²SCAN single point (16 atoms, 96 k-points): 27 s on 16 vCPUs (Intel Xeon).", "Together these used 9.9 vCPU-minutes."]}}